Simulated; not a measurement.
{"fragment": "CH3NH2", "formula": "CH5N", "face": "NiAl(100)", "about": "Part of a network of reactions for the thermal atomic layer deposition of NiAl on itself. The slab was cut from the crystal at rev-vdW-DF2's lattice (a = 2.881 Å), and is 8.6 Å thick, with its lowest 57% of atoms held and Al outermost. In rev-vdW-DF2 its surface energy is 26% above that of the lowest face that was tried, (110), at chemical potentials midway between those of the film's equilibria with its two neighbouring solids. In rev-vdW-DF2's tests of this slab with Cl, CO and an adatom, a finer k-mesh than the energies' moved an energy of adsorption by up to 0.02 eV (1.4%), a wider cell (where the site was the same) by 0.007 eV (0.4%), and more held layers by 0.03 eV (1.9%), where the percentages are of those energies' mean size.", "method": "Plane-wave PAW DFT. rev-vdW-DF2 made the structures and vibrations, from starts that learned potentials proposed, and r²SCAN+rVV10, optB88-vdW and RPBE are single points on those structures. optB88-vdW is close kin to rev-vdW-DF2, so their agreement shows little, and RPBE has no dispersion, so it binds large fragments too weakly. A star marks what is adsorbed. Each fragment is alone in its cell on a clean face, where a film that grows is crowded and rough. Energies are electronic, with no zero-point energy unless they say so. The slab is Al48Ni36, with its lowest 48 atoms held, in a cell of 1.00 nm² by 25 Å, with a dipole correction. Its k-mesh is 2×2 shifted for structures and 3×3 shifted for energies, which are extrapolated from a Gaussian smearing of 0.2 eV. Each energy had a search for lower electronic states. rev-vdW-DF2's also tested for a magnet, and the other methods have spin only where it found one. Free molecules and solids were relaxed in rev-vdW-DF2 too, in cells and meshes of their own, and each method has one cutoff for them and the slab. Atoms count as bonded within 1.22 times the sum of their covalent radii plus 0.1 Å, and hollows of different stacking aren't told apart. Wavenumbers are with the slab held still, so by the reduced mass the stretch of a bond to one of its atoms is too low, by up to about half where that atom is much the lighter.", "search": "The learned potential PET-MAD relaxed 40 starts, which were made by docking it at random sites. It then tried 16 changes to the lowest. Another learned potential relaxed 96 more starts. DFT relaxed 2 of the proposed structures.", "known_errors": ["Against 9 binding energies of H, O and small molecules on Ru, Rh and Ir, derived from measurements, the mean absolute error was 0.33 eV (29% of the mean size) in rev-vdW-DF2, 0.49 (43%) in r²SCAN+rVV10, 0.33 (29%) in optB88-vdW and 0.29 (25%) in RPBE. In rev-vdW-DF2, all of them were too strong. RPBE's error is mostly that of NH₃ and two alkanes, which it binds too weakly or not at all. In rev-vdW-DF2, 7 differences between them of over 0.2 eV (0.61 on average) were 25% off, and 100% had the right sign. So rev-vdW-DF2 missed our pass mark (0.2 eV and 25%, with differences under 50% off and 85% right in sign). Trends between faces are barely tested. No measured case had a halogen, a precursor or a large ligand, or was on Mo or a compound.", "A random 75 early fragments were searched again, about three times as hard and from another seed. In rev-vdW-DF2 that found a state over 0.1 eV lower (3% of a mean formation energy) in 6 of them, by at most 0.8 eV. The larger ones among them had had about 50 to 65 starts on PET-MAD, where later ones have 112."], "adsorption_energy_eV": {"reaction": "CH3NH2(g) → CH3NH2*", "rev-vdW-DF2": -1.48, "r²SCAN+rVV10": -1.6, "optB88-vdW": -1.49, "RPBE": -0.94, "range": "0.66 eV, 48% of their mean size (0.12 eV without RPBE)", "signs": "agree"}, "formation_energy_eV": {"reaction": "CH4(g) + NH3(g) → CH3NH2* + H2(g)", "rev-vdW-DF2": -0.44, "r²SCAN+rVV10": -0.45, "optB88-vdW": -0.46, "RPBE": 0.23, "range": "0.69 eV, 175% of their mean size (0.02 eV without RPBE)", "signs": "differ, but only by RPBE's"}, "desorption": {"about": "Whole, by detailed balance with an ideal gas, assuming that every collision sticks with no barrier, on 15 sites a nm². It may react sooner. The adsorbate's atoms vibrate harmonically on a rigid slab, with imaginary modes and those under 50 cm⁻¹ raised to that, which understates the entropy of what is loosely bound.", "°C": [200, 300, 400], "rev-vdW-DF2_zero_point_change_on_adsorbing_eV": 0.08, "free_energy_of_adsorption_at_10_Pa_eV": {"rev-vdW-DF2": [-0.21, 0.04, 0.28], "r²SCAN+rVV10": [-0.33, -0.09, 0.16], "optB88-vdW": [-0.22, 0.02, 0.27], "RPBE": [0.33, 0.58, 0.82]}, "log10_rate_constant_per_s": {"rev-vdW-DF2": [1.9, 4.4, 6.2], "r²SCAN+rVV10": [0.6, 3.4, 5.3], "optB88-vdW": [1.8, 4.3, 6.1], "RPBE": [7.7, 9.2, 10.2], "range": [7.1, 5.8, 4.9], "range_without_RPBE": [1.3, 1.0, 0.9]}}, "in_rev-vdW-DF2": {"bonded": "N to 1 Al", "bonds_to_the_slab_Å": {"N5–Al(s)": [2.04]}, "own_bonds_Å": {"C1–H2": 1.1, "C1–H3": 1.1, "C1–H4": 1.1, "C1–N5": 1.49, "N5–H6": 1.03, "N5–H7": 1.03}, "bader_charge_e": -0.13, "bader_charges_e": {"C1": 0.28, "H2": 0.02, "H3": 0.03, "H4": 0.03, "N5": -1.22, "H6": 0.37, "H7": 0.37}, "work_function_eV": {"clean": 4.22, "with_it": 3.46}, "largest_move_of_a_slab_atom_Å": 0.09, "wavenumbers_cm-1": "56 91 114 207 215 358 598 980 988 1021 1214 1289 1398 1440 1449 1538 2945 3023 3031 3240 3300", "structure_Å": "C1 0.00 0.00 3.00; H2 0.26 -0.18 4.05; H3 0.03 1.08 2.79; H4 -1.01 -0.38 2.79; N5 0.96 -0.69 2.09; H6 1.92 -0.36 2.28; H7 0.96 -1.70 2.28; Al(s) 0.76 -0.55 0.06"}, "run_times": ["a search for a fragment's poses with the learned potential PET-MAD (91 atoms): 300 s on 16 vCPUs (AMD EPYC).", "relaxations with a learned potential, and not DFT (91 atoms): 15 s on one shared H100.", "rev-vdW-DF2 relaxation of a slab, 3 runs (84 to 91 atoms): 53 to 177 s each on 16 vCPUs (AMD EPYC, Intel Xeon).", "rev-vdW-DF2 single point on a slab, with a search for lower electronic states, 3 runs (84 to 91 atoms): 25 to 516 s each on 16 vCPUs (AMD EPYC, Intel Xeon).", "r²SCAN+rVV10 single point on a slab, with a search for lower electronic states, 2 runs (84 to 91 atoms): 214 to 450 s each on 16 vCPUs (Intel Xeon).", "optB88-vdW single point on a slab, with a search for lower electronic states, 2 runs (84 to 91 atoms): 37 to 235 s each on 16 vCPUs (AMD EPYC, Intel Xeon).", "RPBE single point on a slab, with a search for lower electronic states, 2 runs (84 to 91 atoms): 33 to 58 s each on 16 vCPUs (AMD EPYC, Intel Xeon).", "rev-vdW-DF2 force constants of an adsorbate by finite differences in the DFT code, 2 runs (91 atoms): 367 to 523 s each on 16 vCPUs (Intel Xeon)."]}